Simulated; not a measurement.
{"formula": "WSiO5", "space_group": "C2/c", "property": "electric field gradients and quadrupole couplings", "method": {"name": "r²SCAN", "program": "dft", "known_error": "In our tests on 74 crystals, 83 quadrupole couplings of various elements lay typically 10% from the measured ones, and within 25% four times in five, though small ones can be far off."}, "notes": ["The gradients are for atoms at rest. Vzz is the tensor's principal value of largest size. A coupling is the size of eQVzz/h, for the isotope's tabulated quadrupole moment Q (Stone, IAEA, INDC(NDS)-0833, 2021). A site's number counts its element's sites in the structure's order.", "Spin–orbit coupling is left out, which can move the gradients at and beside W. In our tests it moved some heavy elements' by next to nothing, and Bi's in Bi₂Se₃ by over half.", "We haven't compared a gradient at W with measurement, so the known error doesn't cover it.", "The remaining notes are on the crystal's structure and ground state.", "The gap in r²SCAN is typically 20 to 30% too narrow, by our tests."], "caution": "Some of these results are doubtful; see the notes after them.", "values": {"sites": {"W": {"Vzz_1e21_V_per_m2": -10.4, "asymmetry": 0.91}, "Si": {"Vzz_1e21_V_per_m2": 1.36, "asymmetry": 0.73}, "O1": {"Vzz_1e21_V_per_m2": 2.87, "asymmetry": 0.4, "Vzz_axis": "along c", "isotope": "17O", "quadrupole_coupling_size_MHz": 1.78, "highest_NQR_line_MHz": 0.518}, "O2": {"Vzz_1e21_V_per_m2": 5.93, "asymmetry": 0.12, "Vzz_axis": "towards a neighbouring Si", "isotope": "17O", "quadrupole_coupling_size_MHz": 3.67, "highest_NQR_line_MHz": 1.1}, "O3": {"Vzz_1e21_V_per_m2": 6.45, "asymmetry": 0.09, "Vzz_axis": "at 12° to its shortest bond (to Si)", "isotope": "17O", "quadrupole_coupling_size_MHz": 3.99, "highest_NQR_line_MHz": 1.2}}}, "structure": {"cell": {"a": 7.431, "b": 7.416, "c": 7.341, "beta": 119.51}, "sites": [["W", "4a", 0, 0, 0], ["Si", "4e", 0, 0.3775, 0.25], ["O", "4e", 0, 0.9345, 0.25], ["O", "8f", -0.001, 0.2457, 0.072], ["O", "8f", 0.2054, 0.5005, 0.3517]], "relaxed_in": "r²SCAN", "starting_structure": "a calculated one from the Alexandria database"}, "ground_state": {"method": "r²SCAN", "program": "dft", "energy_above_hull_meV_per_atom": 62, "magnetic_order": "none"}, "notes_on_the_results": {"notes": ["By Löwdin's projections, O1's p orbital along the axis of Vzz holds 1.58 electrons, and the two across it 1.64 each on average; O2's p orbital along the axis of Vzz holds 1.59 electrons, and the two across it 1.72 each on average; O3's p orbital along the axis of Vzz holds 1.59 electrons, and the two across it 1.73 each on average. These counts move charge from anions to cations, so they compare only between sites with like neighbours, and to about 0.03 electron. So small an imbalance says little about the gradient.", "Where the asymmetry is near 1, Vzz's sign and axis say little."]}, "run_times": {"this_property": ["r²SCAN single point with electric field gradients (14 atoms, 243 k-points): 3 s on 16 vCPUs (AMD EPYC).", "r²SCAN single point (14 atoms, 243 k-points): 4 s on 16 vCPUs (AMD EPYC).", "Together these used 1.9 vCPU-minutes."]}}